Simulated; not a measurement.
{"formula": "Cd2OS", "space_group": "I-42d", "property": "dielectric response", "method": {"name": "r²SCAN perturbation theory, at 0 K", "program": "dft", "known_error": "In our tests against measurements, in r²SCAN, electronic permittivities of main-group and closed-shell compounds were typically 4% too high (65 crystals), and static ones under 20 were 4% off (85, mostly measured at room temperature)."}, "notes": ["In our tests on crystals that have gaps under 1.5 eV and no Pb or Bi, the electronic permittivity was up to 40% off.", "The indices and the reflectance, at normal incidence, hold well below the gap and above the vibrations, and the polarisability is by Clausius and Mossotti's relation. A single permittivity is a mean over directions, and the single index and the reflectance follow from the mean electronic permittivity. The principal indices are listed lowest first, and the birefringence is their spread.", "Tensors have x along a and y in the plane of a and b, and a Born tensor is that of the atom at its site's listed position, with a row for each direction of the field.", "The listed frequencies are harmonic, at Γ and transverse, with each degenerate set given once. Stability away from Γ wasn't calculated.", "The static permittivity is for a cell that keeps its shape, so it leaves out any part from a piezoelectric strain.", "The remaining notes are on the crystal's structure and ground state.", "The gap of an oxide of Zn, Cd, In or tetravalent Sn in r²SCAN is often half the real one."], "caution": "Some of these results are doubtful; see the notes after them.", "values": {"static_permittivity": 10.9, "electronic_permittivity": 6.09, "ionic_permittivity": 4.82, "refractive_index": 2.47, "principal_refractive_indices": [2.454, 2.454, 2.494], "birefringence": 0.04, "reflectance_below_the_gap": 0.179, "electronic_polarisability_Å3_per_formula_unit": 12.2, "static_permittivity_tensor": [[10.9, 0, 0], [0, 10.9, 0], [0, 0, 10.9]], "electronic_permittivity_tensor": [[6.02, 0, 0], [0, 6.02, 0], [0, 0, 6.22]], "born_charges_e": [{"site": "Cd", "mean": 2.33, "tensor": [[2.4, 0, 0], [0, 2.29, 0.06], [0, 0.01, 2.29]]}, {"site": "O", "mean": -2.6, "tensor": [[-2.59, -0.21, 0], [0.21, -2.59, 0], [0, 0, -2.63]]}, {"site": "S", "mean": -2.05, "tensor": [[-2.1, 0.11, 0], [-0.11, -2.1, 0], [0, 0, -1.96]]}], "infrared_active_frequencies_cm-1": [55, 88, 91, 227, 245, 284, 386, 393, 406], "permittivity_that_each_adds": [0.0, 0.05, 0.02, 1.05, 2.39, 0.0, 0.82, 0.49, 0.0], "other_optical_frequencies_cm-1": [85, 136, 144, 183, 280, 436], "highest_polar_longitudinal_frequency_cm-1": 447}, "structure": {"cell": {"a": 5.477, "c": 10.806}, "sites": [["Cd", "8d", 0.1973, 0.25, 0.125], ["O", "4a", 0, 0, 0], ["S", "4b", 0, 0, 0.5]], "relaxed_in": "r²SCAN", "starting_structure": "a calculated one from the Alexandria database"}, "ground_state": {"method": "r²SCAN", "program": "dft", "energy_above_hull_meV_per_atom": 72, "magnetic_order": "none"}, "notes_on_the_results": {"notes": ["The k-mesh may be coarse for the vibrations. It wasn't refined further, since a small error in their forces would change the static permittivity by under 4%.", "The least direct gap is only 0.65 eV in r²SCAN, whose gaps are usually too narrow, so the electronic permittivity and the figures that follow from it may be too large. In our tests r²SCAN's ε∞ was 7% above measurement in GaAs, but 29% in Cu₂O, whose band edge has d states.", "Of the 4.82 that the ions add to the mean permittivity, 2.39 comes from the vibration at 245 cm⁻¹ (kinetic energy 79% S and 16% Cd), 1.05 from that at 227 cm⁻¹ (79% S and 19% Cd) and 0.82 from that at 386 cm⁻¹ (87% O). The polar vibrations' mean frequency, weighted by what each adds and taken over inverse squares, is 263 cm⁻¹. That leaves out those under 227 cm⁻¹, which together add only 0.07.", "The lowest optical vibration's kinetic energy is 91% Cd, and the highest one's 98% O."]}, "run_times": {"this_property": ["r²SCAN DFPT Γ-point phonons, permittivity and Born charges with their ground state (8 atoms, 245 k-points, further k-points of its own for the field's response): 54 s on 16 vCPUs (AMD EPYC)."]}}